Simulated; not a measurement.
{"step": "Si(CH3)2(OC(CH3)(CHC(CH3)(O)))* → acac* + Si(CH3)2*", "abbreviations": {"acac": "acetylacetonate, C5H7O2"}, "face": "Co(0001)", "about": "Part of a network of reactions for the thermal atomic layer deposition of Co on itself. The slab was cut from the crystal at rev-vdW-DF2's lattice (a = 2.478, c = 4.003 Å), and is 6.0 Å thick, with its lowest 50% of atoms held. It's a magnet in rev-vdW-DF2, with up to 1.7 μB on an atom, and the learned potentials that proposed its structures take no spin. In rev-vdW-DF2's tests of this slab with Cl, CO and an adatom, a finer k-mesh than the energies' moved an energy of adsorption by up to 0.02 eV (1.2%), a wider cell (where the site was the same) by 0.01 eV (0.7%), and more held layers by 0.02 eV (0.9%), where the percentages are of those energies' mean size. r²SCAN+rVV10 makes the clean slab a stronger magnet than rev-vdW-DF2 does (1.80 μB an atom against 1.67), and can stand apart on it: counted from CH₄ and H₂, it puts a C atom 0.67 eV higher, against at most 0.13 on the pure metals without spin.", "method": "Plane-wave PAW DFT in our DFT code. rev-vdW-DF2 made the structures and vibrations, from starts that learned potentials proposed, and r²SCAN+rVV10, optB88-vdW and RPBE are single points on those structures. optB88-vdW is close kin to rev-vdW-DF2, so their agreement shows little, and RPBE has no dispersion, so it binds large fragments too weakly. A star marks what is adsorbed. Each fragment is alone in its cell on a clean face, where a film that grows is crowded and rough. Energies are electronic, with no zero-point energy unless they say so. The slab is Co100, with its lowest 50 atoms held, in a cell of 1.33 nm² by 22.5 Å, with a dipole correction. Its k-mesh is 2×2 shifted for structures and 2×2 shifted for energies, which are extrapolated from a Gaussian smearing of 0.2 eV. Each energy had a search for lower electronic states. rev-vdW-DF2's also tested for a magnet, and the other methods have spin only where it found one. Wavenumbers are with the slab held still, so by the reduced mass the stretch of a bond to one of its atoms is too low, by up to about half where that atom is much the lighter. Reactants and products are each at their lowest found, and apart, from runs that aren't among those timed here. Atoms count as bonded within 1.22 times the sum of their covalent radii plus 0.1 Å, and hollows of different stacking aren't told apart.", "search": "The learned potential PET-MAD began 18 scans and 40 guesses with the bonds half made, and refined the lowest, which it also tried at 24 other places. Another learned potential climbed from 32 copies of the lowest tops. DFT tried 3 of the lowest paths, and a lower one may exist. Moves between sites and conformers are taken to be faster than the step. One calculator jumped between all these structures, which is the likely cause of any warning on its trajectory's energy.", "known_errors": ["Against 15 barriers of small molecules on Ru, Rh, Ir and NiAl, derived from measurements (three are those of functionals that match molecular beams, one of them RPBE), the mean absolute error was 0.41 eV (46% of the mean size) in rev-vdW-DF2, 0.50 (55%) in r²SCAN+rVV10, 0.35 (39%) in optB88-vdW and 0.16 (18%) in RPBE. On average rev-vdW-DF2 put the 7 from the gas 0.56 eV (77%) too low, the 5 splittings on the surface 0.29 eV (31%) too low and the 3 recombinations 0.28 eV (22%) too high. In rev-vdW-DF2, 29 differences between them of over 0.2 eV (0.87 on average) were 58% off, and 86% had the right sign. So rev-vdW-DF2 missed our pass mark (0.2 eV and 25%, with differences under 50% off and 85% right in sign). RPBE met it. Trends between faces are barely tested. No measured case had a halogen, a precursor or a large ligand, or was on Mo or a silicide.", "A random 162 steps were searched again on PET-MAD alone, about three times as hard and from another seed. In rev-vdW-DF2 its top was over 0.1 eV lower (about 14% of a typical barrier) in 24, and that much higher in 11. Only 10 of the lower ones were converged saddles that lead to the products, and those were at most 0.5 eV lower.", "As a test of the program alone, VASP made r²SCAN+rVV10 single points on the same structures for 1099 steps of smaller fragments without spin. Its barriers differed from our DFT code's by a mean 0.004 eV (0.6% of their mean size), and by at most 0.03."], "outcome": "The top is a saddle that was converged on DFT's forces, with a negative curvature along its mode. DFT relaxations from its two sides gave the structures before and after it. Those could stop at 0.05 eV/Å, so either may be a shelf and no true minimum.", "top_above_the_reactants_eV": {"r²SCAN+rVV10": 1.02, "optB88-vdW": 0.81, "RPBE": 0.81}, "reaction_energy_eV": {"rev-vdW-DF2": 0.11, "r²SCAN+rVV10": 0.11, "optB88-vdW": 0.19, "RPBE": -0.02, "range": "0.21 eV, 195% of their mean size (0.08 eV without RPBE)", "signs": "too near zero to tell"}, "rates": {"about": "By transition-state theory, at kT/h over the highest in free energy of the top and the two sides, with no tunnelling, diffusion or count of equivalent paths. Where two fragments meet, a constant is per site, and is to be multiplied by both coverages. The adsorbate's atoms vibrate harmonically on a rigid slab, with imaginary modes and those under 50 cm⁻¹ raised to that, which understates the entropy of what is loosely bound.", "°C": [200, 300, 400], "forward": {"rev-vdW-DF2_zero_point_change_to_the_top_eV": -0.08, "rev-vdW-DF2_prefactor_over_the_top_at_300_°C_per_s": "1.6e+13", "log10_rate_constant_per_s": {"rev-vdW-DF2": [6.6, 7.8, 8.7], "r²SCAN+rVV10": [3.1, 5.0, 6.2], "optB88-vdW": [5.4, 6.8, 7.8], "RPBE": [5.4, 6.8, 7.8], "range": [3.5, 2.8, 2.5], "range_without_RPBE": [3.5, 2.8, 2.5]}}, "backward": {"rev-vdW-DF2_zero_point_change_to_the_top_eV": -0.04, "rev-vdW-DF2_prefactor_over_the_top_at_300_°C_per_s": "6.0e+12", "log10_rate_constant_per_s": {"rev-vdW-DF2": [6.9, 8.0, 8.7], "r²SCAN+rVV10": [3.4, 5.1, 6.3], "optB88-vdW": [6.6, 7.7, 8.5], "RPBE": [4.2, 5.8, 6.8], "range": [3.5, 2.9, 2.4], "range_without_RPBE": [3.5, 2.9, 2.4]}}}, "in_rev-vdW-DF2": {"apart": {"Si(CH3)2(OC(CH3)(CHC(CH3)(O)))*": "C to 1 Co (×2); O to 3 Co; Si to 2 Co", "acac*": "C to 1 Co (×2); O to 2 Co (×2); C to 2 Co", "Si(CH3)2*": "Si to 3 Co"}, "along_the_path": {"before": {"eV_against_the_top_on_the_structures_mesh": -0.55, "parting_O14–Si15_Å": 1.78, "bonded": "C to 1 Co (×2); O to 1 Co (×2); C to 3 Co; Si to 2 Co"}, "top": {"eV_against_the_top_on_the_structures_mesh": 0.0, "parting_O14–Si15_Å": 2.63, "bonded": "C to 1 Co (×2); O to 2 Co; C to 2 Co; O to 1 Co; Si to 3 Co"}, "after": {"eV_against_the_top_on_the_structures_mesh": -0.06, "parting_O14–Si15_Å": 3.14, "bonded": "C to 1 Co (×3); O to 2 Co (×2); Si to 3 Co"}}, "at_the_top": {"bonds_to_the_slab_Å": {"C5–Co(s)": [2.01], "O6–Co(s)": [2.02, 2.21], "C7–Co(s)": [2.14, 2.31], "C9–Co(s)": [2.01], "O14–Co(s)": [2.02], "Si15–Co(s)": [2.26, 2.4, 2.52]}, "own_bonds_Å": {"C1–C5": 1.5, "C5–O6": 1.35, "C5–C7": 1.47, "C7–C9": 1.48, "C9–C10": 1.51, "C9–O14": 1.36, "Si15–C16": 1.9, "Si15–C20": 1.9}, "bader_charge_e": -0.82, "bader_charges_e": {"C1": 0.03, "C5": 0.49, "O6": -1.07, "C7": -0.22, "C9": 0.49, "C10": 0.02, "O14": -1.05, "Si15": 1.62, "C16": -0.71}, "work_function_eV": {"clean": 5.22, "with_it": 4.25}, "d_band_centre_of_the_bonded_atoms_when_clean_eV": -1.39, "moment_of_the_cell_μB": {"clean": 165.6, "with_it": 163.2}, "largest_move_of_a_slab_atom_Å": 0.17, "wavenumbers_cm-1": "84i 61 80 94 99 107 118 139 144 158 176 185 196 203 222 234 241 256 265 298 372 408 411 504 513 579 631 642 682 714 723 740 837 838 880 947 974 986 992 1103 1147 1202 1204 1212 1214 1296 1344 1348 1371 1381 1390 1406 1411 1413 1419 1420 2833 2905 2907 2910 2923 2966 2978 2988 2992 2997 3017 3029 3038", "structure_Å": "C1 0.00 0.00 2.98; H2 -0.08 -1.08 2.77; H3 -1.01 0.44 2.99; H4 0.44 0.12 3.99; C5 0.88 0.68 1.97; O6 2.02 0.02 1.64; C7 0.78 2.12 1.74; H8 -0.23 2.51 2.01; C9 1.84 3.12 1.97; C10 2.99 2.83 2.90; H11 2.67 3.06 3.93; H12 3.85 3.47 2.67; H13 3.30 1.78 2.85; O14 1.49 4.43 1.92; Si15 -0.92 5.48 1.94; C16 -0.32 6.97 2.97; H17 0.59 6.64 3.49; H18 -0.08 7.88 2.40; H19 -1.10 7.21 3.71; C20 -1.50 4.31 3.31; H21 -0.68 4.09 4.01; H22 -1.95 3.38 2.94; H23 -2.28 4.85 3.88; Co(s) 0.51 0.63 0.00; Co(s) 1.83 -1.53 0.09; Co(s) 3.12 0.60 0.04; Co(s) 1.84 2.75 -0.01; Co(s) 0.61 4.92 0.17; Co(s) -1.93 4.93 0.00; Co(s) -0.64 7.07 0.00"}}, "notes": ["Whatever has over nine atoms other than H is in a wider cell than the rest. Each energy is taken against its own cell's clean slab."], "doubts": ["Some of these results are doubtful; see the notes after them."], "notes_on_the_results": {"doubts": ["Si(CH3)2(OC(CH3)(CHC(CH3)(O)))* changes the cell's moment by -1.7 μB in rev-vdW-DF2, but by +0.3 in r²SCAN+rVV10, so their magnetic states may differ.", "The top changes the cell's moment by -2.4 μB in rev-vdW-DF2, but by +0.3 in r²SCAN+rVV10, so their magnetic states may differ."]}, "run_times": ["a search for a fragment's poses with the learned potential PET-MAD (123 atoms): 1,580 s on 16 vCPUs (AMD EPYC).", "a search for a step's saddles with the learned potential PET-MAD (123 atoms): 2,369 s on 16 vCPUs (Intel Xeon).", "rev-vdW-DF2 search for a saddle and its ends in our DFT code, with the learned potential PET-MAD choosing the steps (123 atoms): 4,268 s on 16 vCPUs (AMD EPYC).", "rev-vdW-DF2 relaxation of a slab in our DFT code (100 atoms): 225 s on 16 vCPUs (AMD EPYC).", "rev-vdW-DF2 single point on a slab in our DFT code, with a search for lower electronic states, 3 runs (100 to 123 atoms): 259 to 437 s each on 16 vCPUs (AMD EPYC).", "r²SCAN+rVV10 single point on a slab in our DFT code, with a search for lower electronic states, 2 runs (100 to 123 atoms): 455 to 1,627 s each on 16 vCPUs (AMD EPYC, Intel Xeon).", "optB88-vdW single point on a slab in our DFT code, with a search for lower electronic states, 2 runs (100 to 123 atoms): 285 to 422 s each on 16 vCPUs (AMD EPYC).", "RPBE single point on a slab in our DFT code, with a search for lower electronic states, 2 runs (100 to 123 atoms): 264 to 281 s each on 16 vCPUs (AMD EPYC).", "searches for saddles and their ends with a learned potential, and not DFT (123 atoms): 13 s on one shared H100.", "rev-vdW-DF2 force constants of an adsorbate by finite differences in our DFT code, 4 runs (123 atoms): 2,326 to 3,384 s each on 16 vCPUs (AMD EPYC, Intel Xeon)."]}